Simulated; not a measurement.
{"formula": "Zr3TiAu4", "space_group": "P4mm", "property": "orbital make-up of the electronic states", "method": {"name": "r²SCAN, with Löwdin's projections of the states", "program": "our DFT code", "known_error": "In our tests on 61 crystals, our DFT code and VASP agreed within 0.05 eV on a centre and 1 point on a share nine times in ten, but another choice of orbitals often changes a share by 10 to 60% of itself, and typically moves a centre by 0.1 eV, or by 0.3 for an early metal's d and 0.7 for a metal's p."}, "notes": ["Our DFT code projects the states on free atoms' orbitals, made orthogonal by Löwdin's method, and our own script averages over energy, so counts and shares are approximate.", "A shell's centre is the mean energy of the middle 80% of its filled states, over all its element's atoms, and its marks are the means around their 10% and 90% points. Its count includes its share of the bonds, so a formally empty shell has one too.", "Energies are from the Fermi level, and states are counted down to −12 eV, or −17 for Zr 4d and Ti 3d. A shell may have gaps between its marks, so its centre is a mean and needn't be a level. Weight in a distant band can pull a mark far out, and the centre too.", "Densities of states are of both spins, and are converged to about 5%, except beside narrow peaks and in dips. Those at the Fermi level are averaged over about 0.1 eV, so beside a steep edge they take in its tail.", "The rest of the states lies in shells that aren't named, such as most elements' outer s, or in no orbital, as between the atoms. Most metals' empty p shells aren't projected on, so their neighbours' counts and shares take in part of that weight.", "These states are calculated without spin–orbit coupling, which would split Au 5d."], "values": {"filled_shells": {"Zr 4d": {"electrons_per_atom": 3.1, "centre_eV": -1.97, "lower_mark_eV": -5.6, "upper_mark_eV": -0.4}, "Ti 3d": {"electrons_per_atom": 2.8, "centre_eV": -1.34, "lower_mark_eV": -4.7, "upper_mark_eV": -0.3}, "Au 5d": {"electrons_per_atom": 9.6, "centre_eV": -5.13, "lower_mark_eV": -6.4, "upper_mark_eV": -3.8}}, "states_at_the_fermi_level_per_eV_per_atom": 0.52, "mean_states_per_eV_per_atom_in_ranges_from_the_fermi_level": {"−1.5 to 0 eV": 0.85, "−0.3 to 0 eV": 0.56, "0 to 0.3 eV": 0.51, "0 to 1.5 eV": 0.76}, "shares_at_the_fermi_level_percent": {"Zr 4d": 41, "Ti 3d": 23, "Au 5d": 5, "the rest": 32}, "states_at_the_fermi_level_per_eV_per_atom_of_its_element": {"Zr 4d": 0.58, "Ti 3d": 0.96, "Au 5d": 0.048}}, "structure": {"cell": {"a": 4.945, "c": 6.279}, "sites": [["Zr", "1a", 0, 0, 0], ["Zr", "2c", 0.5, 0, 0.2995], ["Ti", "1b", 0.5, 0.5, 0.0059], ["Au", "1a", 0, 0, 0.5252], ["Au", "1b", 0.5, 0.5, 0.5332], ["Au", "2c", 0.5, 0, 0.7877]], "relaxed_in": "r²SCAN", "starting_structure": "a calculated one from the Open Quantum Materials Database"}, "ground_state": {"method": "r²SCAN", "program": "our DFT code", "energy_above_hull_meV_per_atom": 41, "magnetic_order": "none"}, "notes_on_the_results": {"notes": ["Within 1.5 eV of the Fermi level the density of states, per eV and atom and averaged over about 0.1 eV, is highest (1.64) at −0.85 eV. It stays above half of that from −1.08 to −0.63 eV. Within 1.5 eV of the Fermi level it is lowest (0.33) at +0.40 eV."]}, "run_times": {"this_property": ["Our DFT code, r²SCAN single point with density of states (8 atoms, 294 k-points, 1,859-point k-mesh for the density of states): 16 s on 16 vCPUs (AMD EPYC)."]}}